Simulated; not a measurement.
{"formula": "ZnIn2O4", "space_group": "Fd-3m", "property": "self-trapping of a carrier as a small polaron", "of": {"carrier": "electron"}, "method": {"name": "r²SCAN supercell at one k-point, searched from several distortions in PBEsol, with the carrier's self-interaction avoided by taking its energy from an orbital of the distorted, neutral cell and its forces from a run with a twentieth of it", "program": "VASP 6.6.1, with our DFT code for the permittivities", "known_error": "In 34 cases in oxides and halides, of which only three were free holes, it agreed with measurement on whether a carrier traps itself."}, "notes": ["A starting distortion around a single atom was calculated for In and Zn, and for no other element.", "The remaining notes are on the crystal's structure and ground state.", "The gap of an oxide of Zn, Cd, In or tetravalent Sn in r²SCAN is often half the real one."], "caution": "The crystal's structure or ground state is in some doubt; see the notes after the results.", "structure": {"origin_choice": 2, "cell": {"a": 8.925}, "sites": [["Zn", "8a", 0.125, 0.125, 0.125], ["In", "16d", 0.5, 0.5, 0.5], ["O", "32e", 0.256, 0.256, 0.256]], "relaxed_in": "r²SCAN", "starting_structure": "a calculated one from the Materials Project"}, "values": {"trapping_energy_eV": 0.0}, "ground_state": {"method": "r²SCAN", "program": "our DFT code", "energy_above_hull_meV_per_atom": 33, "magnetic_order": "none"}, "notes_on_the_results": {"notes": ["The supercell has 84 atoms, and its images lie 10.9 Å apart. In that cell, at one mean-value k-point, away from Γ, VASP relaxed three starting distortions with PBEsol, in which none bound the electron, and then the likeliest of them with r²SCAN. In r²SCAN, at that k-point, the undistorted cell's lowest empty orbital is 49% on O, 35% on In and 16% on Zn, counting only what lies within spheres about the atoms, which would miss much of it if it is s-like.", "No self-trapped electron was found. From the likeliest starting structure it spread too far to count as localised in both functionals, even when the forces that it exerts on the atoms were artificially increased. So the trapping energy is given as 0. A large polaron, wider than the cell, isn't ruled out.", "The remaining notes are on the crystal's structure and ground state.", "Learned potentials relaxed some other structures of this formula and put them higher, and DFT didn't calculate them, so one may still be lower."]}, "run_times": {"this_property": ["Our DFT code, r²SCAN single point (14 atoms, 4×4×4 k-mesh): 4 s on 4 vCPUs (Intel Xeon 6975P-C).", "Our DFT code, r²SCAN DFPT Γ-point phonons, permittivity and Born charges with their ground state (14 atoms, 5×5×5 k-mesh, further k-points of its own for the field's response): 2.7 min on 4 vCPUs (AMD EPYC).", "pydefect, finite-size charge corrections: 2 s on 4 vCPUs (AMD EPYC)."]}}